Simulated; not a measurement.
{"formula": "Sr7CaMn5Ti3O24", "space_group": "Cm", "property": "magnetic ground state among collinear orders", "method": {"name": "r²SCAN+U (U = 1.7 eV on Mn and 1.4 eV on Ti)", "program": "dft", "known_error": "On oxides and halides with a U in our tests, it told rightly whether a magnet has a net moment or is an antiferromagnet in 158 of 184, missed measured ordered moments by 0.3 μB on average, and gave an order to 10 of 11 that really have none. Its competing phases and elements may have used any of our builds. Put on one zero, their energies agreed within 0.13 meV per atom in nine of ten, but about one magnetic run in fifty ended in another state."}, "notes": ["The moments are spins alone, and a site's is that within a sphere whose radius is about 0.4 of its atom's shortest bond.", "A label such as Mn1 counts that element's sites, in the structure's order.", "In our tests on oxides, the gap in r²SCAN with a U missed measured ones by 0.5 eV on average, and was about as often too wide as too narrow."], "caution": "Some of these results are doubtful; see the notes after them.", "structure": {"cell": {"a": 10.866, "b": 10.842, "c": 7.648, "beta": 90.02}, "sites": [["Sr", "2a", 0, 0, 0], ["Sr", "2a", 0.0002, 0, 0.4923], ["Sr", "2a", 0.4961, 0, 0.0009], ["Sr", "4b", 0.2487, 0.2481, 0.0004], ["Sr", "4b", 0.2484, 0.2486, 0.4928], ["Ca", "2a", 0.4959, 0, 0.4879], ["Mn", "2a", 0.2491, 0, 0.2473], ["Mn", "2a", 0.2489, 0, 0.7458], ["Mn", "2a", 0.7476, 0, 0.2474], ["Mn", "4b", 0.4982, 0.2492, 0.2473], ["Ti", "2a", 0.7476, 0, 0.7449], ["Ti", "4b", 0.498, 0.2487, 0.7451], ["O", "2a", 0.2391, 0, 0.9984], ["O", "2a", 0.2647, 0, 0.4958], ["O", "2a", 0.7639, 0, 0.4916], ["O", "2a", 0.7327, 0, 1.0024], ["O", "4b", 0.1204, 0.3774, 0.2693], ["O", "4b", 0.1215, 0.3762, 0.7291], ["O", "4b", 0.1242, 0.125, 0.2577], ["O", "4b", 0.1257, 0.1231, 0.7367], ["O", "4b", 0.3717, 0.1226, 0.7554], ["O", "4b", 0.3727, 0.3743, 0.2305], ["O", "4b", 0.3729, 0.3742, 0.7606], ["O", "4b", 0.3741, 0.1239, 0.2387], ["O", "4b", 0.4865, 0.252, 0.4918], ["O", "4b", 0.5104, 0.2464, 1.0021]], "relaxed_in": "r²SCAN+U (U = 1.7 eV on Mn and 1.4 eV on Ti)", "starting_structure": "a calculated one from the Materials Project"}, "values": {"magnetic_order": "ferrimagnetic", "kind_of_order_is_decided_in_this_method": false, "net_moment_μB_per_formula_unit": 3.0, "magnetisation_T": 0.078, "site_moments_μB": {"Mn1": -2.54, "Mn2": 2.53, "Mn3": -2.53, "Mn4": 2.52}, "list_of_orders": [{"order": "spins opposed in none of the Mn1–Mn2 pairs at 3.81 Å, all of the Mn1–Mn4 pairs at 3.83 Å, all of the Mn3–Mn4 pairs at 3.83 Å and all of the Mn1–Mn2 pairs at 3.84 Å", "energy_meV_per_magnetic_atom": -34}, {"order": "the ground state's order (spins opposed in all of the Mn1–Mn2 pairs at 3.81 Å, all of the Mn1–Mn4 pairs at 3.83 Å, all of the Mn3–Mn4 pairs at 3.83 Å and all of the Mn1–Mn2 pairs at 3.84 Å)", "energy_meV_per_magnetic_atom": -34}, {"order": "spins opposed in all of the Mn1–Mn2 pairs at 3.81 Å, all of the Mn1–Mn4 pairs at 3.83 Å, all of the Mn3–Mn4 pairs at 3.83 Å and none of the Mn1–Mn2 pairs at 3.84 Å", "energy_meV_per_magnetic_atom": -33}, {"order": "parallel spins", "energy_meV_per_magnetic_atom": 0}]}, "ground_state": {"method": "r²SCAN+U", "program": "dft", "energy_above_hull_meV_per_atom": 27}, "notes_on_the_results": {"notes": ["By their coarse meshes of k-points, the list's energies can be several meV off.", "The magnetic order is undecided, since the lowest states are too close to rank with confidence. One of them has opposed spins and no net moment, and the values are for another. Spins are opposed in all of the Mn1–Mn2 pairs at 3.81 Å and in all of the Mn1–Mn4 pairs at 3.82 Å. The pairs that O bridges at over 140° are Mn–O–Mn at 3.83 Å (170 to 176°), all opposed.", "This is the lowest state found from 43 collinear starts. The list's distances and energies, per Mn, are from rougher runs with fewer k-points, on the structure relaxed from parallel spins. With the two compared states relaxed and with the full k-points, this state lies 38 meV per Mn below parallel spins. The order that is lowest in the list ends 0.1 meV per Mn above this one. In rougher runs, whose k-points may differ, another magnetic order lies only 1.5 meV per Mn above the one that is given, and has a gap in r²SCAN+U that is about 0.3 eV narrower. The list leaves out further states, from −32 up. In the list, the state at 0 is a metal."]}}